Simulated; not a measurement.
{"material": "TaNi₂ on Si(111)", "family": "metallic compounds on silicon and germanium", "design": {"semiconductor": "Si", "face": "(111)", "contact": "TaNi2"}, "name": "TaNi₂ on Si(111)", "semiconductor": "Si", "semiconductor_face": "(111)", "contact": "TaNi2", "contact_structure": "relaxed from COD 1522278", "contact_space_group": "I4/mmm", "spin": "none, so any magnetic order is left out", "terminating_element": null, "segregated_element": null, "method": "Periodic cells of alternating semiconductor and contact, each with two interfaces and its own orientation of the contact, which takes the strain. The learned potential PET-MAD chose each cell's endings and arrangement. Our DFT code then relaxed all but the semiconductor's middle in r²SCAN (PAW, 480 eV). A barrier joins r²SCAN's Fermi level to the bulk's HSE06 band edges through the electrostatic potential in that middle, with spin–orbit coupling in the valence edge. It and the interface energy are means of the cell's two interfaces. The interface energy is against the bulk semiconductor and the strained contact, whose strain energy is the learned potential's, at the chemical potentials given, and against the pure element for any added atoms. A relaxation has settled once its forces are under 0.12 eV/Å and the next step promises under 0.03 eV, or once they are under 0.35 eV/Å and two steps have gained under 0.03 eV.", "check_against_measurements": {"summary": "This method failed its comparison with measurements on such contacts. Against published barriers of 12 compound contacts on Si and Ge, half of them sputtered nitrides and most with one reading, it was 0.30 eV off (root mean square). The difference between two contacts was 0.36 eV off, which is worse than the 0.26 eV of predicting none, and had the right sign in only 7 of 18 pairs that differ by 0.2 eV or more. Three of the nitrides, including the worst miss, had an amorphous layer at the interface, which the calculation lacks, but it fails without them too. SiGe and interface energies are unchecked. So these values are this method's, and aren't known to be a real contact's.", "properties": {}}, "notes": ["every interface is clean and at 0 K; the search lets the outer 3 to 4 Å of each crystal mix, which for a reactive metal can take up most or all of the contact, as that may be only 11 Å thick", "the search is short and can miss the lowest arrangement, and the barriers have no image lowering or band bending", "the k-mesh is shifted to leave out the zone's centre, so states at a band's very edge aren't sampled; a negative barrier means that the Fermi level lies in the band, and its size is rough", "VASP supplied the band edges' small steps from the k-mesh to the true extrema, and the spin–orbit shift"], "caution": "Some of these results are doubtful; see the notes after them.", "electron_barrier_eV": 0.53, "hole_barrier_eV": 0.58, "hse06_band_gap_eV": 1.12, "interface_energy_J_per_m2": -0.23, "values_are": "means over the cells", "cells_without_a_result": 0, "barrier_standard_error_eV": 0.07, "barrier_standard_error_is": "from the 0.14 eV by which such a contact's cells usually scatter", "chemical_potentials_against_the_elements_eV": {"Si": 0.0, "Ta": -0.48, "Ni": -0.24}, "cells": [{"contact_face": "(001)", "contact_strains_percent": [5.9, 1.9], "area_angstrom2": 64.1, "formula": "Ni50Si78Ta18", "electron_barrier_eV": 0.47, "hole_barrier_eV": 0.65, "interface_energy_J_per_m2": -0.51, "depth_of_the_deepest_atom_whose_bonding_differs_from_the_bulks_angstrom": 4.0, "k_mesh": [4, 4, 1], "largest_force_eV_per_angstrom": 0.07, "relaxation_settled": true, "thickest_mixed_layer_angstrom": 2.3, "contact_atoms": 68, "contact_atoms_over_3.6_angstrom_from_the_semiconductors": 32, "structure_from_the_learned_potential": {"lattice_angstrom": [[0.0, 6.662, 0.0], [-9.616, -3.331, 0.0], [-0.689, 0.985, 36.085]], "species": ["Ta", "Ta", "Ta", "Ta", "Ta", "Ta", "Ni", "Ni", "Ni", "Ni", "Ni", "Ni", "Si", "Si", "Si", "Ni", "Si", "Ni", "Si", "Ni", "Si", "Ni", "Si", "Ni", "Ni", "Si", "Si", "Ni", "Si", "Si", "Si", "Si", "Si", "Si", "Si", "Si", "Si", "Si", "Si", "Si", "Si", "Si", "Si", "Si", "Si", "Si", "Si", "Si", "Si", "Si", "Si", "Si", "Si", "Si", "Si", "Si", "Si", "Si", "Si", "Si", "Si", "Si", "Si", "Si", "Si", "Si", "Si", "Si", "Si", "Si", "Si", "Si", "Si", "Si", "Si", "Si", "Si", "Si", "Si", "Si", "Si", "Si", "Si", "Si", "Si", "Si", "Si", "Si", "Ni", "Si", "Si", "Si", "Ni", "Ni", "Ni", "Ni", "Si", "Ni", "Si", "Si", "Ni", "Si", "Si", "Si", "Ni", "Ni", "Ni", "Ni", "Ni", "Ni", "Ta", "Ta", "Ta", "Ta", "Ta", "Ta", "Ni", "Ni", "Ni", "Ni", "Ni", "Ni", "Ni", "Ni", "Ni", "Ni", "Ni", "Ni", "Ta", "Ta", "Ta", "Ta", "Ta", "Ta", "Ni", "Ni", "Ni", "Ni", "Ni", "Ni", "Ni", "Ni", "Ni", "Ni", "Ni", "Ni"], "cartesian_positions_angstrom": [[-6.288, 1.139, -14.422], [0.101, 4.533, -14.311], [-3.27, 4.469, -14.346], [-6.296, -2.171, -14.108], [-2.995, 1.182, -14.32], [0.089, 1.12, -14.017], [-4.714, 2.572, -13.013], [-4.69, -0.286, -13.028], [-1.662, 3.174, -12.946], [-7.806, -0.159, -12.924], [-1.722, 5.818, -12.907], [-7.741, 2.466, -12.794], [-1.826, 1.184, -11.856], [-7.782, -2.149, -11.77], [-6.016, 1.121, -11.701], [-3.694, 4.453, -11.742], [-9.555, 0.93, -11.673], [-9.588, 3.216, -11.126], [-3.897, 2.411, -10.756], [-3.769, 0.171, -10.717], [-5.591, -1.162, -10.939], [-5.972, 3.289, -10.793], [-1.973, 5.408, -10.586], [-7.647, -0.074, -10.506], [-1.788, 3.195, -10.488], [-9.5, -1.262, -10.219], [-7.807, 2.169, -10.134], [-1.637, 0.769, -9.519], [-9.453, 3.225, -8.445], [-3.891, 0.048, -8.4], [-5.801, 3.342, -8.44], [-1.973, 3.412, -8.251], [-7.694, 0.006, -8.256], [-3.914, 4.506, -7.496], [-5.774, 1.166, -7.475], [-7.662, -2.221, -7.463], [-0.012, 4.419, -7.428], [-2.085, 1.225, -7.384], [-7.693, -2.221, -5.104], [-3.846, 4.442, -5.104], [-5.77, 1.11, -5.104], [0.0, 4.442, -5.104], [-1.923, 1.11, -5.104], [-5.77, -1.11, -4.318], [-1.923, 5.552, -4.318], [-3.846, 2.221, -4.318], [-7.693, 2.221, -4.318], [0.0, 2.221, -4.318], [-5.77, -1.11, -1.963], [-1.923, 5.552, -1.963], [-3.846, 2.221, -1.963], [-7.693, 2.221, -1.963], [0.0, 2.221, -1.963], [-3.846, 0.0, -1.178], [0.0, 6.662, -1.178], [-1.923, 3.331, -1.178], [-5.77, 3.331, -1.178], [-7.693, 0.0, -1.178], [-3.846, 0.0, 1.178], [0.0, 6.662, 1.178], [-1.923, 3.331, 1.178], [-5.77, 3.331, 1.178], [-7.693, 0.0, 1.178], [-1.923, 1.11, 1.963], [-7.693, -2.221, 1.963], [0.0, 4.442, 1.963], [-3.846, 4.442, 1.963], [-5.77, 1.11, 1.963], [-1.923, 1.11, 4.318], [-7.693, -2.221, 4.318], [0.0, 4.442, 4.318], [-3.846, 4.442, 4.318], [-5.77, 1.11, 4.318], [0.0, 2.221, 5.104], [-5.77, -1.11, 5.104], [-7.693, 2.221, 5.104], [-1.923, 5.552, 5.104], [-3.846, 2.221, 5.104], [-9.582, -1.11, 7.392], [-3.851, 2.196, 7.438], [-5.788, -1.114, 7.463], [-1.91, 5.588, 7.469], [-7.714, 2.211, 7.503], [-1.929, 3.341, 8.227], [-5.756, 3.322, 8.278], [-3.848, -0.017, 8.408], [-0.01, -0.002, 8.414], [-7.669, -0.008, 8.414], [-0.029, 2.139, 9.641], [-3.89, 4.542, 10.075], [-2.094, 1.126, 10.249], [-5.915, 1.149, 10.49], [-2.02, 3.402, 10.485], [-5.701, 3.367, 10.521], [-7.648, -0.199, 10.746], [-0.259, -0.058, 10.838], [-7.783, -2.452, 10.739], [-3.94, 0.035, 10.836], [-9.542, 1.063, 10.996], [-3.863, 2.38, 11.673], [-7.606, 2.136, 11.737], [-2.135, 5.424, 11.716], [-5.742, -1.226, 11.724], [-0.371, 2.09, 11.88], [-2.196, 0.821, 12.751], [-5.485, 0.808, 12.834], [-2.01, 3.459, 12.926], [-5.611, 3.479, 12.933], [-8.504, -2.606, 13.008], [-8.739, 0.257, 13.054], [-3.814, -1.191, 13.994], [-0.578, 5.511, 14.084], [-6.902, -1.137, 14.272], [-7.147, 2.078, 14.305], [-3.806, 2.209, 14.312], [-0.595, 2.047, 14.488], [-2.13, 3.983, 15.42], [-5.505, 3.748, 15.444], [-8.474, -2.793, 15.531], [-2.318, 0.321, 15.39], [-5.302, 0.521, 15.422], [-8.71, 0.425, 15.539], [-0.496, 5.584, 16.698], [-3.927, -1.272, 16.638], [-6.939, -1.107, 16.787], [-0.713, 2.105, 16.897], [-3.656, 2.204, 16.77], [-7.067, 2.063, 16.784], [-8.584, -2.78, 18.081], [-2.224, 0.412, 18.02], [-5.367, 0.518, 18.001], [-8.644, 0.421, 18.084], [-2.165, 3.884, 18.024], [-5.424, 3.771, 17.999], [-0.47, 5.522, 19.282], [-3.864, -1.233, 19.222], [-6.891, -1.123, 19.376], [-0.749, 2.077, 19.436], [-3.703, 2.207, 19.281], [-7.137, 2.109, 19.249], [-8.583, -2.689, 20.682], [-2.272, 0.379, 20.603], [-5.315, 0.569, 20.541], [-8.69, 0.322, 20.667], [-2.123, 3.898, 20.613], [-5.448, 3.752, 20.544]]}, "structure_relaxed_in_r2scan": {"lattice_angstrom": [[0.0, 6.662, 0.0], [-9.616, -3.331, 0.0], [-0.73, 0.976, 36.034]], "species": ["Ta", "Ta", "Ta", "Ta", "Ta", "Ta", "Ni", "Ni", "Ni", "Ni", "Ni", "Ni", "Si", "Si", "Si", "Ni", "Si", "Ni", "Si", "Ni", "Si", "Ni", "Si", "Ni", "Ni", "Si", "Si", "Ni", "Si", "Si", "Si", "Si", "Si", "Si", "Si", "Si", "Si", "Si", "Si", "Si", "Si", "Si", "Si", "Si", "Si", "Si", "Si", "Si", "Si", "Si", "Si", "Si", "Si", "Si", "Si", "Si", "Si", "Si", "Si", "Si", "Si", "Si", "Si", "Si", "Si", "Si", "Si", "Si", "Si", "Si", "Si", "Si", "Si", "Si", "Si", "Si", "Si", "Si", "Si", "Si", "Si", "Si", "Si", "Si", "Si", "Si", "Si", "Si", "Ni", "Si", "Si", "Si", "Ni", "Ni", "Ni", "Ni", "Si", "Ni", "Si", "Si", "Ni", "Si", "Si", "Si", "Ni", "Ni", "Ni", "Ni", "Ni", "Ni", "Ta", "Ta", "Ta", "Ta", "Ta", "Ta", "Ni", "Ni", "Ni", "Ni", "Ni", "Ni", "Ni", "Ni", "Ni", "Ni", "Ni", "Ni", "Ta", "Ta", "Ta", "Ta", "Ta", "Ta", "Ni", "Ni", "Ni", "Ni", "Ni", "Ni", "Ni", "Ni", "Ni", "Ni", "Ni", "Ni"], "cartesian_positions_angstrom": [[-6.248, 1.216, -14.422], [0.157, 4.48, -14.304], [-3.22, 4.51, -14.337], [-6.25, -2.178, -14.038], [-2.971, 1.137, -14.321], [0.136, 1.159, -13.966], [-4.56, 2.565, -12.995], [-4.709, -0.26, -13.039], [-1.64, 3.156, -12.937], [-7.698, -0.154, -12.911], [-1.635, 5.811, -12.905], [-7.747, 2.49, -12.758], [-1.83, 1.181, -11.862], [-7.767, -2.118, -11.716], [-5.99, 1.171, -11.69], [-3.668, 4.511, -11.755], [-9.556, 0.987, -11.662], [-9.567, 3.284, -11.069], [-3.838, 2.445, -10.76], [-3.807, 0.196, -10.703], [-5.644, -1.121, -11.032], [-5.92, 3.326, -10.816], [-1.96, 5.505, -10.589], [-7.655, -0.031, -10.474], [-1.794, 3.297, -10.462], [-9.518, -1.192, -10.249], [-7.768, 2.214, -10.148], [-1.681, 0.882, -9.528], [-9.542, 3.248, -8.427], [-3.916, 0.028, -8.392], [-5.841, 3.328, -8.448], [-2.001, 3.364, -8.216], [-7.73, -0.014, -8.233], [-3.937, 4.484, -7.507], [-5.799, 1.153, -7.485], [-7.702, -2.244, -7.469], [-0.042, 4.418, -7.438], [-2.117, 1.176, -7.365], [-7.693, -2.221, -5.104], [-3.846, 4.442, -5.104], [-5.77, 1.11, -5.104], [0.0, 4.442, -5.104], [-1.923, 1.11, -5.104], [-5.77, -1.11, -4.318], [-1.923, 5.552, -4.318], [-3.846, 2.221, -4.318], [-7.693, 2.221, -4.318], [0.0, 2.221, -4.318], [-5.77, -1.11, -1.963], [-1.923, 5.552, -1.963], [-3.846, 2.221, -1.963], [-7.693, 2.221, -1.963], [0.0, 2.221, -1.963], [-3.846, 0.0, -1.178], [0.0, 6.662, -1.178], [-1.923, 3.331, -1.178], [-5.77, 3.331, -1.178], [-7.693, 0.0, -1.178], [-3.846, 0.0, 1.178], [0.0, 6.662, 1.178], [-1.923, 3.331, 1.178], [-5.77, 3.331, 1.178], [-7.693, 0.0, 1.178], [-1.923, 1.11, 1.963], [-7.693, -2.221, 1.963], [0.0, 4.442, 1.963], [-3.846, 4.442, 1.963], [-5.77, 1.11, 1.963], [-1.923, 1.11, 4.318], [-7.693, -2.221, 4.318], [0.0, 4.442, 4.318], [-3.846, 4.442, 4.318], [-5.77, 1.11, 4.318], [0.0, 2.221, 5.104], [-5.77, -1.11, 5.104], [-7.693, 2.221, 5.104], [-1.923, 5.552, 5.104], [-3.846, 2.221, 5.104], [-9.569, -1.116, 7.388], [-3.84, 2.219, 7.439], [-5.786, -1.091, 7.462], [-1.912, 5.618, 7.471], [-7.716, 2.213, 7.512], [-1.911, 3.363, 8.203], [-5.759, 3.341, 8.249], [-3.85, 0.006, 8.398], [-0.01, 0.01, 8.415], [-7.662, -0.001, 8.415], [-0.024, 2.141, 9.636], [-3.878, 4.544, 10.099], [-2.05, 1.12, 10.289], [-5.875, 1.145, 10.518], [-2.014, 3.398, 10.459], [-5.69, 3.352, 10.486], [-7.622, -0.195, 10.726], [-0.217, -0.089, 10.825], [-7.732, -2.443, 10.828], [-3.916, 0.024, 10.808], [-9.533, 1.036, 10.984], [-3.84, 2.359, 11.668], [-7.573, 2.113, 11.747], [-2.11, 5.408, 11.695], [-5.705, -1.224, 11.704], [-0.322, 2.072, 11.886], [-2.134, 0.8, 12.751], [-5.471, 0.804, 12.841], [-1.983, 3.459, 12.924], [-5.568, 3.488, 12.929], [-8.56, -2.684, 13.04], [-8.766, 0.292, 13.064], [-3.822, -1.218, 13.971], [-0.594, 5.486, 14.095], [-6.943, -1.163, 14.219], [-7.129, 2.079, 14.295], [-3.797, 2.172, 14.308], [-0.589, 2.047, 14.506], [-2.176, 3.974, 15.409], [-5.48, 3.801, 15.418], [-8.503, -2.844, 15.533], [-2.305, 0.297, 15.379], [-5.33, 0.44, 15.39], [-8.683, 0.462, 15.534], [-0.52, 5.549, 16.688], [-3.896, -1.261, 16.631], [-6.998, -1.145, 16.744], [-0.672, 2.13, 16.886], [-3.685, 2.168, 16.741], [-7.015, 2.072, 16.754], [-8.603, -2.802, 18.071], [-2.203, 0.422, 18.004], [-5.39, 0.487, 17.967], [-8.618, 0.428, 18.07], [-2.188, 3.864, 18.009], [-5.41, 3.782, 17.972], [-0.478, 5.466, 19.271], [-3.827, -1.176, 19.206], [-6.909, -1.208, 19.354], [-0.738, 2.157, 19.426], [-3.758, 2.129, 19.262], [-7.106, 2.151, 19.23], [-8.66, -2.673, 20.668], [-2.171, 0.407, 20.581], [-5.424, 0.512, 20.507], [-8.601, 0.285, 20.654], [-2.218, 3.88, 20.581], [-5.374, 3.778, 20.514]]}}, {"contact_face": "(110)", "contact_strains_percent": [-0.1, -1.7], "area_angstrom2": 51.3, "formula": "Ni38Si63Ta14", "electron_barrier_eV": 0.53, "hole_barrier_eV": 0.59, "interface_energy_J_per_m2": -0.08, "rough_electron_barriers_at_the_semiconductors_upper_and_lower_faces_from_the_field_in_its_middle_eV": [0.33, 0.73], "depth_of_the_deepest_atom_whose_bonding_differs_from_the_bulks_angstrom": 3.8, "k_mesh": [4, 4, 1], "largest_force_eV_per_angstrom": 0.051, "relaxation_settled": true, "thickest_mixed_layer_angstrom": 2.8, "contact_atoms": 52, "contact_atoms_over_3.6_angstrom_from_the_semiconductors": 21, "structure_from_the_learned_potential": {"lattice_angstrom": [[7.693, 0.0, 0.0], [-3.846, 6.662, 0.0], [2.553, 1.861, 35.416]], "species": ["Ni", "Ni", "Ni", "Ni", "Ni", "Ni", "Ta", "Ta", "Ta", "Si", "Si", "Ni", "Ta", "Ni", "Ni", "Ni", "Ni", "Si", "Si", "Si", "Ni", "Si", "Ni", "Si", "Si", "Si", "Si", "Si", "Si", "Si", "Si", "Si", "Si", "Si", "Si", "Si", "Si", "Si", "Si", "Si", "Si", "Si", "Si", "Si", "Si", "Si", "Si", "Si", "Si", "Si", "Si", "Si", "Si", "Si", "Si", "Si", "Si", "Si", "Si", "Si", "Si", "Si", "Si", "Si", "Si", "Si", "Si", "Si", "Si", "Si", "Si", "Si", "Ni", "Ni", "Si", "Si", "Si", "Si", "Ni", "Si", "Ta", "Ni", "Ni", "Ni", "Ni", "Si", "Si", "Si", "Ta", "Ta", "Ta", "Ni", "Ni", "Ni", "Ni", "Ni", "Ni", "Ta", "Ta", "Ta", "Ni", "Ni", "Ni", "Ni", "Ni", "Ni", "Ta", "Ta", "Ta", "Ni", "Ni", "Ni", "Ni", "Ni", "Ni"], "cartesian_positions_angstrom": [[3.81, 1.71, -14.741], [-1.235, 6.277, -14.573], [3.778, 6.264, -14.514], [-0.029, 4.084, -14.491], [2.596, 4.022, -14.463], [6.319, 1.808, -14.473], [5.112, 4.126, -14.309], [1.241, 1.923, -14.277], [1.286, 6.249, -14.08], [-2.496, 6.334, -12.769], [-0.905, 2.96, -12.499], [1.262, 3.81, -12.438], [3.888, 2.222, -12.422], [7.166, 0.802, -12.271], [3.455, 4.924, -12.15], [-0.751, 5.201, -12.097], [1.308, 6.236, -11.55], [1.484, 1.783, -11.462], [5.235, 4.088, -10.925], [3.419, 0.408, -10.5], [-2.598, 6.315, -10.509], [2.039, 4.256, -10.47], [5.531, 1.919, -10.486], [2.93, 6.673, -10.197], [5.794, 3.229, -8.464], [1.93, 3.46, -8.256], [3.814, 0.066, -8.207], [-3.682, 6.543, -8.149], [5.845, 1.057, -7.504], [-0.069, 4.461, -7.516], [1.945, 1.223, -7.448], [3.941, 4.332, -7.428], [1.923, 1.11, -5.104], [0.0, 4.442, -5.104], [5.77, 1.11, -5.104], [3.846, 4.442, -5.104], [3.846, 2.221, -4.318], [1.923, 5.552, -4.318], [0.0, 2.221, -4.318], [-1.923, 5.552, -4.318], [3.846, 2.221, -1.963], [1.923, 5.552, -1.963], [0.0, 2.221, -1.963], [-1.923, 5.552, -1.963], [-1.923, 3.331, -1.178], [-3.846, 6.662, -1.178], [1.923, 3.331, -1.178], [0.0, 6.662, -1.178], [-1.923, 3.331, 1.178], [-3.846, 6.662, 1.178], [1.923, 3.331, 1.178], [0.0, 6.662, 1.178], [0.0, 4.442, 1.963], [1.923, 1.11, 1.963], [3.846, 4.442, 1.963], [5.77, 1.11, 1.963], [0.0, 4.442, 4.318], [1.923, 1.11, 4.318], [3.846, 4.442, 4.318], [5.77, 1.11, 4.318], [1.923, 5.552, 5.104], [3.846, 2.221, 5.104], [-1.923, 5.552, 5.104], [0.0, 2.221, 5.104], [3.801, 2.134, 7.385], [-0.041, 2.206, 7.401], [1.925, 5.541, 7.548], [-1.961, 5.501, 7.566], [1.899, 3.273, 8.079], [5.702, 3.236, 8.145], [3.815, 0.008, 8.441], [-0.017, 0.138, 8.51], [1.863, 6.483, 9.818], [-1.943, 6.344, 9.804], [5.753, 2.11, 10.172], [2.553, 3.035, 10.273], [3.894, 4.994, 10.422], [-0.032, 5.665, 10.847], [3.797, 1.346, 11.231], [-0.059, 3.375, 11.393], [-0.002, 0.72, 11.42], [1.995, 4.904, 11.876], [-2.043, 4.901, 11.96], [1.815, 2.485, 12.307], [5.769, 2.49, 12.38], [3.824, 3.578, 12.544], [2.248, 0.284, 12.601], [5.413, 0.279, 12.596], [-0.038, 3.672, 14.075], [3.809, 5.946, 14.105], [3.816, 1.538, 14.308], [2.507, 3.697, 14.416], [1.234, 1.426, 14.458], [5.112, 3.709, 14.443], [6.399, 1.427, 14.478], [1.24, 5.814, 14.498], [-1.297, 5.815, 14.502], [-0.032, 6.343, 16.623], [-0.019, 1.91, 16.59], [3.798, 4.155, 16.556], [2.541, 6.41, 16.545], [2.535, 1.947, 16.554], [-1.298, 4.153, 16.478], [-2.604, 6.383, 16.535], [5.081, 1.96, 16.53], [1.243, 4.163, 16.479], [3.814, 1.934, 18.742], [-0.013, 4.145, 18.7], [3.821, 6.378, 18.795], [6.388, 1.943, 18.751], [2.534, 4.187, 18.833], [-1.303, 6.42, 18.859], [1.232, 1.975, 18.868], [5.074, 4.211, 18.729], [1.248, 6.41, 18.847]]}, "structure_relaxed_in_r2scan": {"lattice_angstrom": [[7.693, 0.0, 0.0], [-3.846, 6.662, 0.0], [2.538, 1.971, 35.431]], "species": ["Ni", "Ni", "Ni", "Ni", "Ni", "Ni", "Ta", "Ta", "Ta", "Si", "Si", "Ni", "Ta", "Ni", "Ni", "Ni", "Ni", "Si", "Si", "Si", "Ni", "Si", "Ni", "Si", "Si", "Si", "Si", "Si", "Si", "Si", "Si", "Si", "Si", "Si", "Si", "Si", "Si", "Si", "Si", "Si", "Si", "Si", "Si", "Si", "Si", "Si", "Si", "Si", "Si", "Si", "Si", "Si", "Si", "Si", "Si", "Si", "Si", "Si", "Si", "Si", "Si", "Si", "Si", "Si", "Si", "Si", "Si", "Si", "Si", "Si", "Si", "Si", "Ni", "Ni", "Si", "Si", "Si", "Si", "Ni", "Si", "Ta", "Ni", "Ni", "Ni", "Ni", "Si", "Si", "Si", "Ta", "Ta", "Ta", "Ni", "Ni", "Ni", "Ni", "Ni", "Ni", "Ta", "Ta", "Ta", "Ni", "Ni", "Ni", "Ni", "Ni", "Ni", "Ta", "Ta", "Ta", "Ni", "Ni", "Ni", "Ni", "Ni", "Ni"], "cartesian_positions_angstrom": [[3.82, 1.671, -14.749], [-1.211, 6.234, -14.58], [3.803, 6.226, -14.531], [-0.013, 4.063, -14.488], [2.617, 3.98, -14.461], [6.361, 1.777, -14.518], [5.129, 4.069, -14.342], [1.272, 1.879, -14.312], [1.311, 6.222, -14.105], [-2.477, 6.296, -12.792], [-0.905, 2.923, -12.522], [1.289, 3.776, -12.435], [3.892, 2.212, -12.455], [7.198, 0.786, -12.286], [3.47, 4.884, -12.172], [-0.734, 5.165, -12.071], [1.306, 6.28, -11.609], [1.489, 1.738, -11.502], [5.231, 4.062, -10.951], [3.402, 0.412, -10.501], [-2.601, 6.286, -10.546], [1.978, 4.341, -10.458], [5.55, 1.908, -10.553], [2.931, 6.657, -10.207], [5.788, 3.23, -8.484], [1.933, 3.472, -8.261], [3.825, 0.061, -8.207], [-3.692, 6.577, -8.136], [5.836, 1.07, -7.478], [-0.079, 4.455, -7.515], [1.958, 1.226, -7.446], [3.952, 4.355, -7.435], [1.923, 1.11, -5.104], [0.0, 4.442, -5.104], [5.77, 1.11, -5.104], [3.846, 4.442, -5.104], [3.846, 2.221, -4.318], [1.923, 5.552, -4.318], [0.0, 2.221, -4.318], [-1.923, 5.552, -4.318], [3.846, 2.221, -1.963], [1.923, 5.552, -1.963], [0.0, 2.221, -1.963], [-1.923, 5.552, -1.963], [-1.923, 3.331, -1.178], [-3.846, 6.662, -1.178], [1.923, 3.331, -1.178], [0.0, 6.662, -1.178], [-1.923, 3.331, 1.178], [-3.846, 6.662, 1.178], [1.923, 3.331, 1.178], [0.0, 6.662, 1.178], [0.0, 4.442, 1.963], [1.923, 1.11, 1.963], [3.846, 4.442, 1.963], [5.77, 1.11, 1.963], [0.0, 4.442, 4.318], [1.923, 1.11, 4.318], [3.846, 4.442, 4.318], [5.77, 1.11, 4.318], [1.923, 5.552, 5.104], [3.846, 2.221, 5.104], [-1.923, 5.552, 5.104], [0.0, 2.221, 5.104], [3.797, 2.18, 7.38], [-0.034, 2.221, 7.404], [1.927, 5.592, 7.562], [-1.968, 5.522, 7.572], [1.891, 3.325, 8.082], [5.706, 3.266, 8.145], [3.793, 0.074, 8.449], [-0.013, 0.171, 8.545], [1.824, 6.506, 9.814], [-1.929, 6.358, 9.798], [5.756, 2.133, 10.174], [2.553, 3.036, 10.26], [3.915, 4.978, 10.435], [-0.042, 5.626, 10.874], [3.772, 1.276, 11.103], [-0.045, 3.354, 11.392], [-0.013, 0.722, 11.388], [2.02, 4.898, 11.836], [-2.031, 4.869, 11.931], [1.815, 2.464, 12.302], [5.761, 2.458, 12.381], [3.824, 3.559, 12.537], [2.248, 0.262, 12.588], [5.418, 0.259, 12.588], [-0.037, 3.657, 14.088], [3.807, 5.933, 14.092], [3.821, 1.506, 14.319], [2.512, 3.7, 14.378], [1.249, 1.414, 14.454], [5.11, 3.716, 14.41], [6.394, 1.415, 14.484], [1.237, 5.795, 14.483], [-1.301, 5.799, 14.491], [-0.026, 6.27, 16.606], [-0.019, 1.824, 16.586], [3.8, 4.063, 16.534], [2.55, 6.309, 16.525], [2.538, 1.842, 16.542], [-1.291, 4.066, 16.453], [-2.612, 6.288, 16.529], [5.088, 1.863, 16.545], [1.245, 4.068, 16.445], [3.818, 1.895, 18.764], [-0.002, 4.106, 18.7], [3.822, 6.336, 18.806], [6.4, 1.926, 18.776], [2.545, 4.152, 18.809], [-1.294, 6.366, 18.85], [1.235, 1.92, 18.877], [5.088, 4.179, 18.691], [1.26, 6.39, 18.822]]}}, {"contact_face": "(112)", "contact_strains_percent": [5.4, 1.2], "area_angstrom2": 64.1, "formula": "Ni45Si85Ta18", "electron_barrier_eV": 0.59, "hole_barrier_eV": 0.53, "interface_energy_J_per_m2": -0.2, "rough_electron_barriers_at_the_semiconductors_upper_and_lower_faces_from_the_field_in_its_middle_eV": [0.46, 0.71], "k_mesh": [4, 4, 1], "largest_force_eV_per_angstrom": 0.089, "relaxation_settled": true, "thickest_mixed_layer_angstrom": 2.5, "contact_atoms": 63, "contact_atoms_over_3.6_angstrom_from_the_semiconductors": 24, "structure_from_the_learned_potential": {"lattice_angstrom": [[0.0, 6.662, 0.0], [-9.616, -3.331, 0.0], [-3.447, -0.731, 37.985]], "species": ["Ta", "Ta", "Ta", "Ni", "Ni", "Ni", "Ni", "Ni", "Ni", "Ta", "Ta", "Ta", "Si", "Si", "Si", "Ni", "Ni", "Ni", "Ni", "Ni", "Ni", "Ni", "Si", "Si", "Si", "Si", "Ni", "Si", "Si", "Si", "Si", "Si", "Si", "Si", "Si", "Si", "Si", "Si", "Si", "Si", "Si", "Si", "Si", "Si", "Si", "Si", "Si", "Si", "Si", "Si", "Si", "Si", "Si", "Si", "Si", "Si", "Si", "Si", "Si", "Si", "Si", "Si", "Si", "Si", "Si", "Si", "Si", "Si", "Si", "Si", "Si", "Si", "Si", "Si", "Si", "Si", "Si", "Si", "Si", "Si", "Si", "Si", "Si", "Si", "Si", "Si", "Si", "Si", "Si", "Si", "Si", "Si", "Si", "Si", "Si", "Si", "Si", "Si", "Si", "Si", "Ni", "Ni", "Ni", "Si", "Ni", "Ni", "Si", "Ni", "Si", "Ni", "Si", "Si", "Ta", "Ta", "Ta", "Ni", "Ni", "Ni", "Ni", "Ni", "Ni", "Ta", "Ta", "Ta", "Ni", "Ni", "Ni", "Ni", "Ni", "Ni", "Ta", "Ta", "Ta", "Ni", "Ni", "Ni", "Ni", "Ni", "Ni", "Ta", "Ta", "Ta", "Ni", "Ni", "Ni", "Ni", "Ni", "Ni"], "cartesian_positions_angstrom": [[-5.239, 3.665, -15.496], [-8.472, 0.351, -15.374], [-2.072, 0.379, -15.387], [-7.652, 2.799, -14.849], [-1.239, 2.825, -14.76], [-4.412, -0.592, -14.733], [-0.429, 5.496, -14.414], [-3.632, 2.117, -14.316], [-6.82, -1.276, -14.309], [-5.988, 1.04, -13.624], [-9.184, -2.143, -13.444], [-2.885, 4.421, -13.426], [-6.449, 3.551, -13.066], [-0.317, 3.864, -12.864], [-3.514, 0.447, -12.76], [-8.499, 2.284, -12.43], [-1.87, 2.188, -12.327], [-1.417, -0.393, -12.333], [-7.818, -0.131, -12.307], [-5.197, -1.402, -12.175], [-4.441, 2.68, -12.054], [-7.553, -2.393, -11.237], [-6.67, 1.839, -11.185], [0.089, 2.448, -10.868], [-3.036, -0.945, -10.81], [-0.009, 0.071, -10.674], [-4.691, 0.59, -10.646], [-2.787, 3.368, -10.588], [-6.697, -0.482, -10.337], [-5.469, 3.749, -10.33], [-3.859, 0.009, -8.474], [-2.004, 3.278, -8.32], [-0.021, 6.608, -8.296], [-7.635, -0.054, -8.212], [-5.716, 3.362, -8.059], [-0.023, 4.377, -7.546], [-1.957, 1.066, -7.511], [-5.728, 1.092, -7.448], [-3.807, 4.515, -7.419], [-7.722, -2.262, -7.436], [-7.693, -2.221, -5.104], [-3.846, 4.442, -5.104], [-5.77, 1.11, -5.104], [0.0, 4.442, -5.104], [-1.923, 1.11, -5.104], [-5.77, -1.11, -4.318], [-1.923, 5.552, -4.318], [-3.846, 2.221, -4.318], [-7.693, 2.221, -4.318], [0.0, 2.221, -4.318], [-5.77, -1.11, -1.963], [-1.923, 5.552, -1.963], [-3.846, 2.221, -1.963], [-7.693, 2.221, -1.963], [0.0, 2.221, -1.963], [-3.846, 0.0, -1.178], [0.0, 6.662, -1.178], [-1.923, 3.331, -1.178], [-5.77, 3.331, -1.178], [-7.693, 0.0, -1.178], [-3.846, 0.0, 1.178], [0.0, 6.662, 1.178], [-1.923, 3.331, 1.178], [-5.77, 3.331, 1.178], [-7.693, 0.0, 1.178], [-1.923, 1.11, 1.963], [-7.693, -2.221, 1.963], [0.0, 4.442, 1.963], [-3.846, 4.442, 1.963], [-5.77, 1.11, 1.963], [-1.923, 1.11, 4.318], [-7.693, -2.221, 4.318], [0.0, 4.442, 4.318], [-3.846, 4.442, 4.318], [-5.77, 1.11, 4.318], [0.0, 2.221, 5.104], [-5.77, -1.11, 5.104], [-7.693, 2.221, 5.104], [-1.923, 5.552, 5.104], [-3.846, 2.221, 5.104], [-3.88, 2.234, 7.448], [-1.924, 5.553, 7.455], [-9.582, -1.088, 7.467], [-7.679, 2.194, 7.472], [-5.808, -1.135, 7.474], [-3.874, 0.001, 8.176], [-1.929, 3.315, 8.191], [-9.602, -3.318, 8.201], [-5.789, 3.315, 8.302], [-7.68, 0.001, 8.365], [-1.93, 3.374, 10.497], [-3.869, 0.054, 10.482], [-0.039, 6.609, 10.514], [-5.79, 3.292, 10.67], [-7.693, -0.009, 10.762], [-3.872, 4.44, 11.437], [-0.037, 4.447, 11.513], [-1.949, 1.116, 11.532], [-7.641, -2.22, 11.631], [-5.8, 1.135, 11.7], [-3.839, -0.089, 12.652], [-9.545, -3.03, 12.659], [-2.065, 3.22, 12.73], [-3.816, 1.984, 13.608], [-0.193, 4.525, 13.76], [-4.248, 4.223, 13.724], [-6.487, -2.153, 13.801], [-6.034, 2.223, 13.855], [-2.387, 5.435, 13.985], [-1.858, 0.925, 13.986], [-9.515, -1.094, 14.053], [-7.673, 0.77, 14.226], [-5.145, -0.117, 14.897], [-8.515, 3.183, 14.895], [-2.061, 3.218, 15.277], [-7.571, -1.065, 15.564], [-4.331, 2.318, 15.786], [-1.115, 5.732, 15.795], [-3.663, 4.867, 16.204], [-0.426, 1.458, 16.243], [-6.768, 1.47, 16.236], [-9.241, 0.567, 16.8], [-6.083, 3.872, 16.792], [-2.89, 0.544, 16.92], [-8.562, 3.001, 17.419], [-5.413, -0.354, 17.412], [-2.172, 2.936, 17.658], [-7.794, -1.216, 18.093], [-4.634, 2.103, 18.188], [-1.396, 5.431, 18.173], [-6.992, 1.321, 18.742], [-3.802, 4.667, 18.751], [-0.54, 1.309, 18.773], [-9.365, 0.476, 19.343], [-6.17, 3.846, 19.375], [-2.926, 0.535, 19.427], [-8.609, 2.984, 20.003], [-5.389, -0.292, 20.027], [-2.168, 3.002, 20.14], [-7.811, -1.221, 20.641], [-4.632, 2.139, 20.681], [-1.44, 5.429, 20.645], [-0.709, 1.209, 21.239], [-7.102, 1.246, 21.222], [-3.93, 4.606, 21.184], [-9.539, 0.322, 21.885], [-6.275, 3.721, 22.022], [-3.127, 0.367, 22.006]]}, "structure_relaxed_in_r2scan": {"lattice_angstrom": [[0.0, 6.662, 0.0], [-9.616, -3.331, 0.0], [-3.532, -0.84, 38.023]], "species": ["Ta", "Ta", "Ta", "Ni", "Ni", "Ni", "Ni", "Ni", "Ni", "Ta", "Ta", "Ta", "Si", "Si", "Si", "Ni", "Ni", "Ni", "Ni", "Ni", "Ni", "Ni", "Si", "Si", "Si", "Si", "Ni", "Si", "Si", "Si", "Si", "Si", "Si", "Si", "Si", "Si", "Si", "Si", "Si", "Si", "Si", "Si", "Si", "Si", "Si", "Si", "Si", "Si", "Si", "Si", "Si", "Si", "Si", "Si", "Si", "Si", "Si", "Si", "Si", "Si", "Si", "Si", "Si", "Si", "Si", "Si", "Si", "Si", "Si", "Si", "Si", "Si", "Si", "Si", "Si", "Si", "Si", "Si", "Si", "Si", "Si", "Si", "Si", "Si", "Si", "Si", "Si", "Si", "Si", "Si", "Si", "Si", "Si", "Si", "Si", "Si", "Si", "Si", "Si", "Si", "Ni", "Ni", "Ni", "Si", "Ni", "Ni", "Si", "Ni", "Si", "Ni", "Si", "Si", "Ta", "Ta", "Ta", "Ni", "Ni", "Ni", "Ni", "Ni", "Ni", "Ta", "Ta", "Ta", "Ni", "Ni", "Ni", "Ni", "Ni", "Ni", "Ta", "Ta", "Ta", "Ni", "Ni", "Ni", "Ni", "Ni", "Ni", "Ta", "Ta", "Ta", "Ni", "Ni", "Ni", "Ni", "Ni", "Ni"], "cartesian_positions_angstrom": [[-5.157, 3.733, -15.491], [-8.416, 0.405, -15.362], [-1.994, 0.445, -15.355], [-7.636, 2.854, -14.876], [-1.246, 2.872, -14.782], [-4.403, -0.55, -14.788], [-0.44, 5.478, -14.373], [-3.636, 2.107, -14.295], [-6.816, -1.248, -14.29], [-5.965, 1.071, -13.664], [-9.18, -2.106, -13.434], [-2.87, 4.451, -13.442], [-6.413, 3.564, -13.084], [-0.315, 3.861, -12.824], [-3.496, 0.43, -12.743], [-8.469, 2.311, -12.456], [-1.86, 2.206, -12.332], [-1.399, -0.389, -12.298], [-7.799, -0.083, -12.314], [-5.162, -1.38, -12.212], [-4.432, 2.644, -12.042], [-7.506, -2.372, -11.28], [-6.639, 1.811, -11.219], [0.197, 2.502, -10.78], [-3.049, -0.979, -10.81], [0.029, 0.144, -10.686], [-4.682, 0.555, -10.617], [-2.774, 3.369, -10.581], [-6.703, -0.48, -10.334], [-5.464, 3.716, -10.347], [-3.877, -0.0, -8.453], [-2.012, 3.261, -8.302], [-0.029, 6.611, -8.311], [-7.698, -0.064, -8.22], [-5.725, 3.349, -8.063], [-0.051, 4.386, -7.531], [-1.968, 1.05, -7.502], [-5.759, 1.073, -7.453], [-3.82, 4.499, -7.417], [-7.732, -2.271, -7.438], [-7.693, -2.221, -5.104], [-3.846, 4.442, -5.104], [-5.77, 1.11, -5.104], [0.0, 4.442, -5.104], [-1.923, 1.11, -5.104], [-5.77, -1.11, -4.318], [-1.923, 5.552, -4.318], [-3.846, 2.221, -4.318], [-7.693, 2.221, -4.318], [0.0, 2.221, -4.318], [-5.77, -1.11, -1.963], [-1.923, 5.552, -1.963], [-3.846, 2.221, -1.963], [-7.693, 2.221, -1.963], [0.0, 2.221, -1.963], [-3.846, 0.0, -1.178], [0.0, 6.662, -1.178], [-1.923, 3.331, -1.178], [-5.77, 3.331, -1.178], [-7.693, 0.0, -1.178], [-3.846, 0.0, 1.178], [0.0, 6.662, 1.178], [-1.923, 3.331, 1.178], [-5.77, 3.331, 1.178], [-7.693, 0.0, 1.178], [-1.923, 1.11, 1.963], [-7.693, -2.221, 1.963], [0.0, 4.442, 1.963], [-3.846, 4.442, 1.963], [-5.77, 1.11, 1.963], [-1.923, 1.11, 4.318], [-7.693, -2.221, 4.318], [0.0, 4.442, 4.318], [-3.846, 4.442, 4.318], [-5.77, 1.11, 4.318], [0.0, 2.221, 5.104], [-5.77, -1.11, 5.104], [-7.693, 2.221, 5.104], [-1.923, 5.552, 5.104], [-3.846, 2.221, 5.104], [-3.84, 2.238, 7.452], [-1.902, 5.566, 7.462], [-9.577, -1.066, 7.463], [-7.656, 2.234, 7.452], [-5.777, -1.094, 7.468], [-3.838, 0.01, 8.213], [-1.908, 3.333, 8.227], [-9.577, -3.299, 8.195], [-5.746, 3.348, 8.247], [-7.667, 0.044, 8.307], [-1.799, 3.451, 10.551], [-3.717, 0.102, 10.535], [0.089, 6.717, 10.52], [-5.676, 3.351, 10.593], [-7.633, 0.11, 10.68], [-3.802, 4.454, 11.473], [0.062, 4.541, 11.531], [-1.806, 1.15, 11.52], [-7.538, -2.102, 11.404], [-5.739, 1.2, 11.585], [-4.041, -0.151, 12.718], [-9.223, -2.976, 12.719], [-2.183, 3.166, 12.769], [-3.817, 1.838, 13.715], [-0.296, 4.523, 13.778], [-4.412, 4.093, 13.748], [-6.674, -2.355, 13.683], [-6.074, 2.017, 13.77], [-2.584, 5.372, 14.041], [-1.759, 0.812, 13.847], [-9.552, -1.114, 14.134], [-7.779, 0.698, 14.3], [-5.3, -0.276, 14.943], [-8.601, 3.08, 15.018], [-2.149, 3.135, 15.3], [-7.631, -1.179, 15.585], [-4.484, 2.234, 15.801], [-1.238, 5.683, 15.794], [-3.757, 4.789, 16.235], [-0.515, 1.382, 16.293], [-6.828, 1.403, 16.31], [-9.316, 0.512, 16.801], [-6.158, 3.825, 16.87], [-2.985, 0.542, 16.907], [-8.598, 2.928, 17.546], [-5.399, -0.369, 17.507], [-2.14, 2.951, 17.715], [-7.841, -1.229, 18.114], [-4.617, 2.133, 18.222], [-1.442, 5.452, 18.167], [-7.018, 1.268, 18.808], [-3.842, 4.626, 18.809], [-0.593, 1.277, 18.827], [-9.451, 0.447, 19.318], [-6.287, 3.761, 19.376], [-3.034, 0.465, 19.41], [-8.656, 2.913, 20.073], [-5.455, -0.408, 20.114], [-2.233, 2.902, 20.186], [-7.844, -1.23, 20.668], [-4.643, 2.117, 20.709], [-1.46, 5.416, 20.647], [-0.642, 1.214, 21.331], [-7.04, 1.266, 21.308], [-3.832, 4.626, 21.273], [-9.536, 0.377, 21.874], [-6.217, 3.793, 22.032], [-3.111, 0.423, 22.028]]}}, {"contact_face": "(112)", "contact_strains_percent": [5.4, 1.2], "area_angstrom2": 64.1, "formula": "Ni45Si79Ta18", "electron_barrier_eV": 0.55, "hole_barrier_eV": 0.57, "interface_energy_J_per_m2": -0.13, "rough_electron_barriers_at_the_semiconductors_upper_and_lower_faces_from_the_field_in_its_middle_eV": [0.63, 0.48], "k_mesh": [4, 4, 1], "largest_force_eV_per_angstrom": 0.08, "relaxation_settled": true, "thickest_mixed_layer_angstrom": 2.2, "contact_atoms": 63, "contact_atoms_over_3.6_angstrom_from_the_semiconductors": 24, "structure_from_the_learned_potential": {"lattice_angstrom": [[0.0, 6.662, 0.0], [-9.616, -3.331, 0.0], [-3.756, -4.28, 36.041]], "species": ["Ta", "Ta", "Ta", "Ni", "Ni", "Ni", "Ni", "Ni", "Ni", "Ta", "Ta", "Ta", "Si", "Si", "Si", "Ni", "Ni", "Si", "Ni", "Ni", "Ni", "Ni", "Si", "Ni", "Si", "Si", "Ni", "Si", "Si", "Si", "Si", "Si", "Si", "Si", "Si", "Si", "Si", "Si", "Si", "Si", "Si", "Si", "Si", "Si", "Si", "Si", "Si", "Si", "Si", "Si", "Si", "Si", "Si", "Si", "Si", "Si", "Si", "Si", "Si", "Si", "Si", "Si", "Si", "Si", "Si", "Si", "Si", "Si", "Si", "Si", "Si", "Si", "Si", "Si", "Si", "Si", "Si", "Si", "Si", "Si", "Si", "Si", "Si", "Si", "Si", "Si", "Si", "Si", "Si", "Si", "Si", "Si", "Si", "Si", "Si", "Ni", "Si", "Ni", "Ni", "Ni", "Ni", "Ni", "Ni", "Si", "Si", "Si", "Ta", "Ta", "Ta", "Ni", "Ni", "Ni", "Ni", "Ni", "Ni", "Ta", "Ta", "Ta", "Ni", "Ni", "Ni", "Ni", "Ni", "Ni", "Ta", "Ta", "Ta", "Ni", "Ni", "Ni", "Ni", "Ni", "Ni", "Ta", "Ta", "Ta", "Ni", "Ni", "Ni", "Ni", "Ni", "Ni"], "cartesian_positions_angstrom": [[-7.809, 0.452, -15.304], [-1.321, 0.439, -15.224], [-4.583, 3.815, -15.174], [-8.504, -1.964, -14.7], [-2.127, 4.709, -14.663], [-5.42, 1.356, -14.603], [-9.186, 2.184, -14.188], [-2.798, 2.189, -14.175], [-5.961, -0.998, -14.102], [-0.621, 3.056, -13.387], [-6.997, 3.133, -13.342], [-3.654, -0.145, -13.312], [-7.783, -0.703, -12.83], [-4.54, 2.328, -12.739], [-1.255, 5.574, -12.646], [-9.272, -2.74, -12.445], [-2.993, 3.949, -12.43], [-5.133, 4.744, -12.144], [-6.016, 0.713, -11.918], [-1.987, 1.423, -11.838], [-8.597, 1.559, -11.807], [-7.094, -1.89, -11.059], [-9.466, -1.296, -10.827], [-2.693, -0.916, -10.784], [-6.698, 2.558, -10.706], [-4.064, 0.833, -10.644], [-1.057, 3.859, -10.665], [-0.453, 6.227, -10.431], [-3.136, 3.041, -10.418], [-7.649, 0.208, -10.272], [-5.823, 3.258, -8.453], [-3.757, -0.026, -8.403], [-1.865, 3.369, -8.365], [-9.606, -3.301, -8.183], [-7.626, 0.034, -8.0], [-3.852, 4.414, -7.565], [-1.917, 1.15, -7.478], [-7.646, -2.247, -7.462], [-5.655, 1.115, -7.444], [-9.607, 1.145, -7.419], [-7.693, -2.221, -5.104], [-3.846, 4.442, -5.104], [-5.77, 1.11, -5.104], [0.0, 4.442, -5.104], [-1.923, 1.11, -5.104], [-5.77, -1.11, -4.318], [-1.923, 5.552, -4.318], [-3.846, 2.221, -4.318], [-7.693, 2.221, -4.318], [0.0, 2.221, -4.318], [-5.77, -1.11, -1.963], [-1.923, 5.552, -1.963], [-3.846, 2.221, -1.963], [-7.693, 2.221, -1.963], [0.0, 2.221, -1.963], [-3.846, 0.0, -1.178], [0.0, 6.662, -1.178], [-1.923, 3.331, -1.178], [-5.77, 3.331, -1.178], [-7.693, 0.0, -1.178], [-3.846, 0.0, 1.178], [0.0, 6.662, 1.178], [-1.923, 3.331, 1.178], [-5.77, 3.331, 1.178], [-7.693, 0.0, 1.178], [-1.923, 1.11, 1.963], [-7.693, -2.221, 1.963], [0.0, 4.442, 1.963], [-3.846, 4.442, 1.963], [-5.77, 1.11, 1.963], [-1.923, 1.11, 4.318], [-7.693, -2.221, 4.318], [0.0, 4.442, 4.318], [-3.846, 4.442, 4.318], [-5.77, 1.11, 4.318], [0.0, 2.221, 5.104], [-5.77, -1.11, 5.104], [-7.693, 2.221, 5.104], [-1.923, 5.552, 5.104], [-3.846, 2.221, 5.104], [-1.941, 5.555, 7.411], [-7.703, 2.221, 7.452], [-5.727, -1.106, 7.474], [-0.033, 2.252, 7.475], [-3.839, 2.249, 7.532], [-0.029, 0.002, 8.165], [-7.662, -0.016, 8.188], [-5.815, 3.338, 8.292], [-3.806, 0.019, 8.297], [-1.927, 3.412, 8.42], [-0.654, 6.287, 10.371], [-3.608, 2.82, 10.628], [-7.624, -0.203, 10.518], [-0.296, 2.759, 10.575], [-3.139, -0.22, 10.572], [-1.93, 4.334, 10.578], [-5.988, 3.309, 10.662], [-4.089, 4.647, 11.9], [-6.997, 1.314, 11.998], [-6.501, -1.553, 12.001], [-0.666, 1.059, 12.058], [-9.509, 1.611, 12.039], [-3.07, 1.432, 12.24], [-8.021, 3.351, 12.464], [-4.871, 0.07, 12.497], [-1.557, 3.198, 12.561], [-8.583, -0.685, 13.142], [-2.199, 5.825, 13.138], [-5.345, 2.682, 13.176], [-3.192, 3.416, 14.006], [-6.418, 0.064, 14.083], [0.009, -0.023, 14.09], [-7.032, -2.363, 14.439], [-0.611, 4.244, 14.451], [-3.87, 0.949, 14.509], [-1.387, 1.827, 15.029], [-7.773, 1.884, 15.065], [-4.595, -1.44, 15.054], [-5.286, 2.779, 15.7], [-8.492, -0.586, 15.695], [-2.089, -0.613, 15.652], [-6.043, 0.331, 16.423], [-9.275, -3.031, 16.437], [-2.841, 3.628, 16.384], [-6.886, -2.221, 16.992], [-0.453, 4.424, 16.986], [-3.664, 1.1, 16.989], [-4.457, -1.384, 17.576], [-7.667, 1.96, 17.601], [-1.244, 1.959, 17.571], [-5.256, 2.761, 18.286], [-8.472, -0.566, 18.32], [-2.017, -0.564, 18.227], [-6.058, 0.286, 18.881], [-9.231, -3.036, 18.902], [-2.833, 3.608, 18.844], [-3.66, 1.067, 19.454], [-6.846, -2.24, 19.467], [-0.453, 4.415, 19.505], [-4.439, -1.388, 20.154], [-7.648, 1.976, 20.214], [-1.23, 1.954, 20.166]]}, "structure_relaxed_in_r2scan": {"lattice_angstrom": [[0.0, 6.662, 0.0], [-9.616, -3.331, 0.0], [-3.796, -4.277, 36.047]], "species": ["Ta", "Ta", "Ta", "Ni", "Ni", "Ni", "Ni", "Ni", "Ni", "Ta", "Ta", "Ta", "Si", "Si", "Si", "Ni", "Ni", "Si", "Ni", "Ni", "Ni", "Ni", "Si", "Ni", "Si", "Si", "Ni", "Si", "Si", "Si", "Si", "Si", "Si", "Si", "Si", "Si", "Si", "Si", "Si", "Si", "Si", "Si", "Si", "Si", "Si", "Si", "Si", "Si", "Si", "Si", "Si", "Si", "Si", "Si", "Si", "Si", "Si", "Si", "Si", "Si", "Si", "Si", "Si", "Si", "Si", "Si", "Si", "Si", "Si", "Si", "Si", "Si", "Si", "Si", "Si", "Si", "Si", "Si", "Si", "Si", "Si", "Si", "Si", "Si", "Si", "Si", "Si", "Si", "Si", "Si", "Si", "Si", "Si", "Si", "Si", "Ni", "Si", "Ni", "Ni", "Ni", "Ni", "Ni", "Ni", "Si", "Si", "Si", "Ta", "Ta", "Ta", "Ni", "Ni", "Ni", "Ni", "Ni", "Ni", "Ta", "Ta", "Ta", "Ni", "Ni", "Ni", "Ni", "Ni", "Ni", "Ta", "Ta", "Ta", "Ni", "Ni", "Ni", "Ni", "Ni", "Ni", "Ta", "Ta", "Ta", "Ni", "Ni", "Ni", "Ni", "Ni", "Ni"], "cartesian_positions_angstrom": [[-7.798, 0.442, -15.313], [-1.299, 0.427, -15.216], [-4.59, 3.812, -15.166], [-8.49, -1.996, -14.715], [-2.122, 4.68, -14.679], [-5.403, 1.324, -14.643], [-9.153, 2.17, -14.188], [-2.785, 2.182, -14.2], [-5.953, -0.976, -14.116], [-0.588, 3.005, -13.396], [-6.975, 3.112, -13.328], [-3.618, -0.152, -13.332], [-7.768, -0.724, -12.839], [-4.543, 2.317, -12.788], [-1.225, 5.5, -12.674], [-9.279, -2.764, -12.426], [-2.977, 3.891, -12.416], [-5.088, 4.71, -12.218], [-5.985, 0.709, -11.898], [-1.981, 1.417, -11.82], [-8.58, 1.567, -11.77], [-7.029, -1.905, -11.088], [-9.423, -1.212, -10.888], [-2.683, -0.896, -10.858], [-6.709, 2.543, -10.7], [-4.054, 0.832, -10.64], [-1.051, 3.91, -10.653], [-0.474, 6.256, -10.453], [-3.073, 2.995, -10.405], [-7.58, 0.18, -10.273], [-5.85, 3.26, -8.43], [-3.801, -0.019, -8.377], [-1.882, 3.365, -8.338], [-9.625, -3.275, -8.198], [-7.639, 0.048, -7.997], [-3.871, 4.414, -7.558], [-1.946, 1.145, -7.468], [-7.667, -2.235, -7.458], [-5.67, 1.119, -7.427], [-9.618, 1.156, -7.428], [-7.693, -2.221, -5.104], [-3.846, 4.442, -5.104], [-5.77, 1.11, -5.104], [0.0, 4.442, -5.104], [-1.923, 1.11, -5.104], [-5.77, -1.11, -4.318], [-1.923, 5.552, -4.318], [-3.846, 2.221, -4.318], [-7.693, 2.221, -4.318], [0.0, 2.221, -4.318], [-5.77, -1.11, -1.963], [-1.923, 5.552, -1.963], [-3.846, 2.221, -1.963], [-7.693, 2.221, -1.963], [0.0, 2.221, -1.963], [-3.846, 0.0, -1.178], [0.0, 6.662, -1.178], [-1.923, 3.331, -1.178], [-5.77, 3.331, -1.178], [-7.693, 0.0, -1.178], [-3.846, 0.0, 1.178], [0.0, 6.662, 1.178], [-1.923, 3.331, 1.178], [-5.77, 3.331, 1.178], [-7.693, 0.0, 1.178], [-1.923, 1.11, 1.963], [-7.693, -2.221, 1.963], [0.0, 4.442, 1.963], [-3.846, 4.442, 1.963], [-5.77, 1.11, 1.963], [-1.923, 1.11, 4.318], [-7.693, -2.221, 4.318], [0.0, 4.442, 4.318], [-3.846, 4.442, 4.318], [-5.77, 1.11, 4.318], [0.0, 2.221, 5.104], [-5.77, -1.11, 5.104], [-7.693, 2.221, 5.104], [-1.923, 5.552, 5.104], [-3.846, 2.221, 5.104], [-1.917, 5.56, 7.412], [-7.675, 2.221, 7.459], [-5.713, -1.115, 7.47], [-0.006, 2.252, 7.468], [-3.809, 2.253, 7.526], [0.001, 0.004, 8.184], [-7.643, -0.015, 8.186], [-5.779, 3.328, 8.311], [-3.797, 0.016, 8.28], [-1.893, 3.408, 8.418], [-0.699, 6.304, 10.388], [-3.632, 2.839, 10.704], [-7.626, -0.202, 10.511], [-0.276, 2.713, 10.608], [-3.136, -0.238, 10.549], [-1.908, 4.313, 10.595], [-6.017, 3.339, 10.68], [-4.094, 4.71, 11.835], [-7.004, 1.359, 11.956], [-6.499, -1.55, 12.015], [-0.651, 1.054, 12.101], [-9.538, 1.638, 12.066], [-3.056, 1.404, 12.253], [-8.029, 3.369, 12.516], [-4.879, 0.092, 12.507], [-1.544, 3.195, 12.577], [-8.582, -0.656, 13.151], [-2.216, 5.812, 13.159], [-5.365, 2.689, 13.174], [-3.213, 3.407, 13.988], [-6.418, 0.071, 14.071], [-0.004, -0.042, 14.111], [-7.041, -2.336, 14.467], [-0.638, 4.252, 14.484], [-3.879, 0.963, 14.524], [-1.392, 1.811, 15.024], [-7.778, 1.87, 15.07], [-4.592, -1.446, 15.054], [-5.332, 2.748, 15.71], [-8.508, -0.578, 15.705], [-2.124, -0.603, 15.684], [-6.064, 0.297, 16.417], [-9.274, -3.034, 16.434], [-2.84, 3.611, 16.35], [-6.886, -2.226, 17.006], [-0.466, 4.419, 17.007], [-3.685, 1.102, 17.003], [-4.43, -1.371, 17.557], [-7.664, 1.947, 17.587], [-1.257, 1.948, 17.57], [-5.275, 2.77, 18.315], [-8.489, -0.557, 18.332], [-2.023, -0.548, 18.248], [-6.078, 0.277, 18.878], [-9.24, -3.036, 18.894], [-2.847, 3.603, 18.831], [-3.683, 1.059, 19.472], [-6.871, -2.242, 19.479], [-0.467, 4.414, 19.512], [-4.455, -1.41, 20.138], [-7.645, 1.965, 20.202], [-1.246, 1.943, 20.17]]}}], "notes_on_the_results": {"notes": ["the chemical potentials given are in the middle of the range that the two crystals allow; the search could add or remove atoms at those, as if from a reservoir, and the interface energy includes what that gained; had the two crystals been their only source, with pure elements left over, the same cells would give about 0.1 J/m², or less if those elements reacted in turn", "in all of its cells the two crystals have mixed, so the interface isn't abrupt: the barrier there is that of the mixed layer found, and not of the contact's own crystal and face, and the interface energy includes the heat of that reaction, as far as this thin cell and short search let it go"]}, "run_times": ["structure search with the learned potential PET-MAD, 4 runs (115 to 148 atoms): 497 to 612 s each on 16 vCPUs (AMD EPYC, Intel Xeon).", "r²SCAN relaxation in our DFT code, 4 runs (115 to 148 atoms): 89 to 238 s each on 16 vCPUs (AMD EPYC, Intel Xeon).", "r²SCAN single point in our DFT code (146 atoms): 1,120 s on 16 vCPUs (Intel Xeon).", "r²SCAN single point in our DFT code, 3 runs (115 to 148 atoms): 103 to 219 s each on 16 vCPUs (AMD EPYC)."]}